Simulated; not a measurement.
{"formula": "Cs2RuCl6", "space_group": "Fm-3m", "property": "magnetic ordering temperature, exchange couplings and magnons", "method": {"name": "r²SCAN+rVV10 fit to collinear orders' energies, with a classical Monte Carlo", "program": "The DFT code and UppASD 6.0.2", "known_error": "On insulators in our tests, it came within a quarter of the measured ordering temperature for 8 of 17, and was mostly too high."}, "notes": ["Those differ slightly, which adds to the error of any difference between the runs, and can by itself fail a check.", "These values belong to the calculated collinear order, which may well not be the real one, and another order would have others.", "The couplings are from the energies of collinear orders, with the relaxed crystal held. 8 runs were made, in cells of up to 36 atoms. The k-meshes have 16 to 36 points. The order's distortion, which is averaged out of the structure, is left out of these runs too. It lowers the calculated order, so the model can understate that order's stability and its ordering temperature.", "The Curie–Weiss temperature is much rougher than an ordering temperature, and can have the wrong sign where couplings compete.", "With the same couplings, quantum spins S would have mean-field and Curie–Weiss temperatures (S + 1)/S times as large as these classical ones.", "The remaining notes are on the crystal's structure and ground state.", "Without a U, the gap in r²SCAN+rVV10 of a compound with moments on an open d shell can be several times too narrow.", "r²SCAN+rVV10 can choose the wrong magnetic order, or give one to a crystal that really has none."], "caution": "Some of these results are doubtful; see the notes after them.", "structure": {"cell": {"a": 10.119}, "sites": [["Cs", "8c", 0.25, 0.25, 0.25], ["Ru", "4a", 0, 0, 0], ["Cl", "24e", 0.2316, 0, 0]], "relaxed_in": "r²SCAN+rVV10", "starting_structure": "a calculated one from the Materials Cloud three-dimensional crystals database, as copied in the data set Massive Atomic Diversity"}, "values": {"neel_temperature_K": null}, "ground_state": {"method": "r²SCAN+rVV10", "program": "dft", "energy_above_hull_meV_per_atom": 0, "magnetic_order": "antiferromagnetic"}, "notes_on_the_results": {"notes": ["The fit is too poor for any of the figures below to be given as a value. Such a misfit comes from couplings of more than two spins, from orbitals that are filled differently in different orders, or from longer couplings than could be fitted.", "They are fitted to E = −Σ J e·e over pairs of unit vectors, so a positive J favours parallel spins. There is 1 coupling, out to 7.2 Å, which takes in those of longer bonds. The fit misses the energies by 51 meV per spin, where those energies span 93 meV per spin. The spins are Ru 2.0 μB, by the orders' net moments.", "The chief couplings in meV, each with the first atom's number of such neighbours and how their spins lie: Ru–Ru +1.13 (12 at 7.16 Å, half opposed).", "All of one atom's couplings add up to: Ru 0.00 meV. In such a sum each counts as positive where it favours this order. In the model, parallel spins lie 6.8 meV per spin below this order, with the structure held.", "Cooled in UppASD, the model ends in another collinear order, 6.8 meV per spin below this order. In that state the Ru–Ru pairs at 7.16 Å that are opposed in this order have a mean cosine of +1.00. The gain is under twice what the fit misses its own energies by, so it doesn't show which state is really lower.", "In a classical Monte Carlo (UppASD) the cooled state orders at 42 K, against 53 K in mean field. That state isn't the collinear order that was calculated. The Curie–Weiss temperature is +53 K.", "The remaining notes are on the crystal's structure and ground state.", "A distortion to a lower symmetry strains the crystal by up to 1.3% and shifts atoms by up to 0.02 Å, which is averaged out in the structure that is given.", "The ground state leaves out spin–orbit coupling, which is strong on Ru, and can change or remove the moments, and with them the order and any gap."]}, "run_times": {"this_property": ["r²SCAN+rVV10 single point (18 atoms, 32 k-points, spin-polarised): 53 s on 4 vCPUs (AMD EPYC).", "r²SCAN+rVV10 single point (36 atoms, 16 k-points, spin-polarised): 41 s on 16 vCPUs (AMD EPYC).", "r²SCAN+rVV10 single point, 3 runs (18 atoms, spin-polarised): from 16 s to 26 s (both of those: 36 k-points) on 4 vCPUs (AMD EPYC), summing to 64 s.", "r²SCAN+rVV10 single point, 3 runs (36 atoms, 16 k-points, spin-polarised): 16 to 29 s each on 16 vCPUs (AMD EPYC), summing to 66 s.", "UppASD, classical Heisenberg Monte Carlo temperature scan with the model's ground state (2 spins and 12 couplings per cell, supercells of some thousands of spins): 27 s on 16 vCPUs (AMD EPYC).", "Together these used 44 vCPU-minutes."]}}